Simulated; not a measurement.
{"title": "Os dissolved in TaSi₂", "series": ["Guests in TaSi₂, between the sites", "Guests in TaSi₂, on the Si site", "Guests in TaSi₂, on the Ta site", "Os in silicides, between the sites", "Os in silicides, on a metal's site", "Os in silicides, on a non-metal's site"], "method": "Plane-wave PAW DFT in our DFT code, in a neutral periodic cell of the ideal crystal, of fixed size, at 0 K, with no zero-point energy or spin–orbit coupling. The learned potential PET-OMat-S 1.0 proposed starting structures, and gives none of the values. r²SCAN relaxed them with quicker settings: a 2×2×2 k-mesh, a smearing of 0.2 eV, coarser grids, larger cores for a host's late metals, and plane waves that fade out around 390 eV. r²SCAN's energies are single points at those structures, on a 5×5×5 mesh (interpolated from a coarser one) with that cutoff at 570 eV and a search for lower electronic and magnetic states, and are extrapolated from a smearing of 0.1 eV to none. PBEsol, RPBE and optB86b-vdW gave single points on the coarse mesh, with spin only where r²SCAN has moments and with those structures stretched to each one's own lattice, and take r²SCAN's correction for the mesh. Tantalum has 13 valence electrons.", "definitions": "A solution energy is that of putting one guest atom in the crystal, and is positive where that costs energy. The guest comes from hexagonal close-packed Os. A removed host atom goes to a reservoir at either of two limits. Each is where the host meets that pure element (body-centred cubic Ta; diamond-cubic Si) or, if that comes first, where the other element's vacancies cost nothing. Each method has its own limits, which are named as in r²SCAN. These are outer bounds, which ignore antisites, the host's other compounds and any that the guest would form. A relaxation volume is by how much the defect would swell the crystal at a fixed shape (which the bulk modulus also assumes), from the cell's pressure. The strain energy is roughly what that swelling would take off the solution energy, and hasn't been taken off. A route's highest saddle includes the making of any vacancy, and so is its activation energy in equilibrium, along its easiest direction. Routes and sites that aren't listed aren't compared, and may be lower.", "known_errors": "These solution energies haven't been checked against measurements. Interstitials' barriers in compounds haven't been checked against measurements. In compounds, activation energies were on average 51% off the measured ones, and 9 of 10 were too high. That misses our mark for the values. In tests, a final mesh 1.6 times as dense moved 9 solution energies by 0.03 eV on average (0.9% of their size, and 0.06 eV at most). Cells of twice the size moved 15 solution energies by 0.05 eV on average (1.4% of their size, and 0.19 eV at most). VASP in our DFT code's place moved 9 solution energies by 0.01 eV on average (0.3% of their size, and 0.03 eV at most).", "doubts": ["Some of these results are doubtful; see the notes after them."], "host": {"name": "TaSi₂", "structure": "CrSi₂ type", "space_group": "P6_222 (180)", "r²SCAN lattice constants, Å": [4.777, 4.777, 6.556], "r²SCAN bulk modulus, GPa": 196, "supercell": "162 sites, at least 13.11 Å from their images", "formation energy, eV per atom": {"r²SCAN": -0.46, "PBEsol": -0.58, "RPBE": -0.44, "optB86b-vdW": -0.45}, "r²SCAN mean Bader charges, e": {"Ta": 0.94, "Si": -0.47}, "r²SCAN chemical potentials, in eV from the pure elements'": {"Ta-rich": {"Ta": 0.0, "Si": -0.69}, "Si-rich": {"Ta": -1.38, "Si": 0.0}}}, "sites": {"on the Ta site": {"solution energy, eV": {"against pure Ta": {"r²SCAN": 1.3, "PBEsol": 1.25, "RPBE": 1.23, "optB86b-vdW": 1.27}, "Ta-rich": {"r²SCAN": 1.3, "PBEsol": 1.25, "RPBE": 1.23, "optB86b-vdW": 1.27}, "Si-rich": {"r²SCAN": -0.08, "PBEsol": -0.5, "RPBE": -0.1, "optB86b-vdW": -0.09}}, "agreement": "r²SCAN, PBEsol, RPBE and optB86b-vdW put its value against pure Ta from 1.23 to 1.30 eV, a spread of 5% of r²SCAN's value.", "in r²SCAN": {"guest's nearest atoms' distances, Å": {"Si": [2.57, 2.57, 2.57, 2.57, 2.71, 2.71, 2.71, 2.71, 2.85, 2.86], "Ta": [3.25, 3.26, 3.26, 3.26]}, "guest's Bader charge, e": -1.01, "guest's Bader volume, Å³": 19.2, "guest's moment, μB": 0.0, "relaxation volume, Å³": -5.4, "those distances in the perfect crystal, Å": {"Si": [2.6, 2.6, 2.6, 2.6, 2.72, 2.72, 2.72, 2.72, 2.83, 2.83], "Ta": [3.24, 3.24, 3.24, 3.24]}, "guest's distance from the site, Å": 0.0, "largest move of a host atom, Å": 0.04, "strain energy of the fixed cell, eV": 0.01, "atoms around the guest (x y z from it, Å)": "Si 1.22 -0.63 -2.18; Si -1.22 0.63 -2.17; Si 1.22 0.63 2.18; Si -1.22 -0.63 2.18; Si 2.37 -1.31 0.02; Si -2.37 1.32 0.02; Si 2.37 1.32 -0.02; Si -2.37 -1.32 -0.02; Si 0.00 -2.85 0.00; Si 0.00 2.86 0.00; Ta -1.21 -2.08 -2.19; Ta 1.21 2.08 -2.19; Ta 1.21 -2.08 2.19; Ta -1.21 2.08 2.19"}}, "on the Si site": {"solution energy, eV": {"against pure Si": {"r²SCAN": 1.99, "PBEsol": 2.12, "RPBE": 1.79, "optB86b-vdW": 1.89}, "Ta-rich": {"r²SCAN": 1.3, "PBEsol": 1.25, "RPBE": 1.12, "optB86b-vdW": 1.21}, "Si-rich": {"r²SCAN": 1.99, "PBEsol": 2.12, "RPBE": 1.79, "optB86b-vdW": 1.89}}, "agreement": "r²SCAN, PBEsol, RPBE and optB86b-vdW put its value against pure Si from 1.79 to 2.12 eV, a spread of 17% of r²SCAN's value.", "in r²SCAN": {"guest's nearest atoms' distances, Å": {"Si": [2.52, 2.52, 2.58, 2.71, 2.71, 3.16, 3.17], "Ta": [2.66, 2.66, 2.76, 2.76, 2.84]}, "guest's Bader charge, e": -1.17, "guest's Bader volume, Å³": 18.2, "guest's moment, μB": 0.0, "relaxation volume, Å³": 4.8, "those distances in the perfect crystal, Å": {"Si": [2.55, 2.55, 2.62, 2.83, 2.83, 3.15, 3.15], "Ta": [2.6, 2.6, 2.72, 2.72, 2.83]}, "guest's distance from the site, Å": 0.03, "largest move of a host atom, Å": 0.11, "strain energy of the fixed cell, eV": 0.01, "atoms around the guest (x y z from it, Å)": "Si -1.14 0.62 2.16; Si -0.03 -1.30 -2.16; Si -2.24 -1.29 0.00; Ta 1.24 -0.67 2.26; Ta 0.04 1.41 -2.26; Si 2.39 -1.27 -0.03; Si 0.09 2.71 0.03; Ta 0.01 -2.76 0.00; Ta -2.38 1.39 0.00; Ta 2.46 1.42 0.00; Si -1.17 -1.97 2.19; Si -2.29 -0.03 -2.19; Si 2.46 0.00 -2.20; Si 1.23 2.14 2.20"}}, "added, as an interstitial": {"solution energy, eV": {"r²SCAN": 3.43, "PBEsol": 3.58, "RPBE": 3.19, "optB86b-vdW": 3.31}, "agreement": "r²SCAN, PBEsol, RPBE and optB86b-vdW put it from 3.19 to 3.58 eV, a spread of 11% of r²SCAN's value.", "in r²SCAN": {"form": "The guest lies off the sites, 1.78 Å from the nearest.", "guest's nearest atoms' distances, Å": {"Si": [2.22, 2.22, 2.22, 2.22], "Ta": [2.73, 2.73, 2.73, 2.73]}, "guest's Bader charge, e": -3.12, "guest's Bader volume, Å³": 22.1, "guest's moment, μB": 0.0, "relaxation volume, Å³": 23.5, "atoms around the guest (x y z from it, Å)": "Si 1.58 0.81 -1.33; Si -1.58 -0.81 -1.33; Si -1.58 0.80 1.34; Si 1.58 -0.80 1.34; Ta -1.29 2.15 -1.09; Ta 1.29 -2.15 -1.09; Ta 1.29 2.15 1.09; Ta -1.29 -2.15 1.09; Ta 0.00 0.00 -3.22; Ta 0.00 0.00 3.23", "strain energy of the fixed cell, eV": 0.14}}}, "compared": {"Ta-rich": {"lowest of these sites": {"r²SCAN": "Si site", "PBEsol": "Ta site", "RPBE": "Si site", "optB86b-vdW": "Si site"}, "each route's highest saddle over the guest on its lowest site, eV": {"as an interstitial": {"r²SCAN": 4.28, "PBEsol": 4.34, "RPBE": 4.15, "optB86b-vdW": 4.18}, "by Ta vacancies": {"r²SCAN": 9.01, "PBEsol": 8.82, "RPBE": 8.34, "optB86b-vdW": 8.49}}, "lowest of these routes": {"r²SCAN": "as an interstitial", "PBEsol": "as an interstitial", "RPBE": "as an interstitial", "optB86b-vdW": "as an interstitial"}}, "Si-rich": {"lowest of these sites": {"r²SCAN": "Ta site", "PBEsol": "Ta site", "RPBE": "Ta site", "optB86b-vdW": "Ta site"}, "each route's highest saddle over the guest on its lowest site, eV": {"as an interstitial": {"r²SCAN": 5.65, "PBEsol": 6.09, "RPBE": 5.37, "optB86b-vdW": 5.48}, "by Ta vacancies": {"r²SCAN": 7.63, "PBEsol": 7.07, "RPBE": 6.89, "optB86b-vdW": 7.07}}, "lowest of these routes": {"r²SCAN": "as an interstitial", "PBEsol": "as an interstitial", "RPBE": "as an interstitial", "optB86b-vdW": "as an interstitial"}}}, "notes_on_the_results": {"doubts": ["The route by Ta vacancies has doubts, which its own record lists."]}, "run_times": ["r²SCAN relaxation of the perfect supercell, in our DFT code (162 atoms): 145 s on 16 vCPUs (AMD EPYC).", "r²SCAN single points at the full cutoff, on the fine mesh with a search for lower electronic states, and on the coarse mesh, in our DFT code (162 atoms): 936 s on 32 vCPUs (Intel Xeon).", "single points in PBEsol, RPBE, optB86b-vdW, in our DFT code (162 atoms): 394 s on 8 vCPUs (AMD EPYC).", "relaxations of a reference crystal or molecule in each functional, in our DFT code, 8 runs (1 to 9 atoms): 11 to 128 s each on 8 vCPUs (AMD EPYC).", "a search for single sites' forms with the learned potential PET-OMat-S 1.0, which only proposes structures, 2 runs (162 atoms): 57 to 58 s each on 4 vCPUs (Intel Xeon).", "r²SCAN relaxations of one site, in our DFT code, 2 runs (162 atoms): 363 to 819 s each on 8 vCPUs (AMD EPYC 9755, Intel Xeon Platinum 8488C).", "r²SCAN single points at the full cutoff, on the fine mesh with a search for lower electronic states, and on the coarse mesh, in our DFT code, 5 runs (162 to 163 atoms): 42 to 53 s each on one H100.", "single points in PBEsol, RPBE, optB86b-vdW, in our DFT code, 3 runs (162 to 163 atoms): 13 to 26 s each on one H100.", "a search for forms and paths with the learned potential PET-OMat-S 1.0, which only proposes structures (163 atoms): 1,054 s on 8 vCPUs (AMD EPYC).", "a stretch of the search for the lowest path, which is many r²SCAN relaxations and elastic bands, in our DFT code (163 atoms): 191 s on one H100."]}